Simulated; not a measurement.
{"formula": "Cu2MnTi3Se8", "space_group": "R-3m", "property": "magnetocrystalline anisotropy and orbital moments", "method": {"name": "r²SCAN with spin–orbit coupling, in the projected form, by second variation, summed by tetrahedra", "program": "dft", "known_error": "On 20 ferromagnetic metals in our tests, given their measured structures and orders, it had the measured easy direction for 16 and the anisotropy constant within a factor of two for 10, but another order can reverse its sign. r²SCAN has no unique form for spins that can tilt. On 60 random magnets with small cells, in the DFT code but with smearing, older PAW data and coarser k-meshes, the spin–orbit part in its multicollinear form, which we trust less, differed from the projected form's by a median of 21%, and had the other sign for 6. In the projected form, second variation came within 10% of self-consistent runs for 56 of the 58 of those that had both."}, "notes": ["The anisotropy is for 0 K, and includes the dipolar energy. We haven't tested the orbital moments against measurements.", "An element's sites are numbered as they come in the structure.", "The remaining notes are on the crystal's structure and ground state.", "Without a U, r²SCAN can turn an insulating sulfide or selenide with moments into a metal, as r²SCAN did GaV₄S₈ in our tests, though most such metals had no gap in HSE06 either.", "r²SCAN can give a metal moments that are too large, or that the real one lacks, and can choose the wrong order."], "values": {"anisotropy_constant_MJ_per_m3": -0.2, "anisotropy_energy_meV_per_magnetic_atom": -0.37, "easy_plane_at_right_angles_to": "c", "direction_is_clear_of_the_k_point_error": true, "spin_magnetisation_T": 0.2, "orbital_moments_μB": {"spins along c": {"Cu": 0.002, "Mn": 0.016, "Ti": -0.004, "Se1": 0.002, "Se2": 0.005}, "spins along a": {"Cu": 0.004, "Mn": 0.017, "Ti": -0.009, "Se1": 0.002, "Se2": 0.004}}}, "structure": {"cell": {"a": 7.384, "c": 18.583}, "sites": [["Cu", "6c", 0, 0, 0.3753], ["Mn", "3a", 0, 0, 0], ["Ti", "9d", 0.5, 0, 0.5], ["Se", "6c", 0, 0, 0.2462], ["Se", "18h", 0.1599, 0.8401, 0.0867]], "relaxed_in": "r²SCAN", "starting_structure": "a calculated one, made by putting other elements into a structure from the Materials Project or the Crystallography Open Database and relaxing it with the learned potential PET-OMat"}, "ground_state": {"method": "r²SCAN", "program": "dft", "energy_above_hull_meV_per_atom": 10, "magnetic_order": "ferromagnetic"}, "notes_on_the_results": {"notes": ["Spin–orbit coupling is added to the collinear state by second variation. In r²SCAN the spin moments within atomic spheres are Cu −0.05, Mn 4.05, Ti 0.31, Se2 −0.04 μB. The magnetic atoms are taken to be those of Mn.", "The spins lie in the plane at right angles to c. Along c they cost 0.367 meV per magnetic atom more, so K = −0.201 MJ/m³, to within about 0.021 from the k-points and how they are summed.", "In meV per magnetic atom, the energy along a less that along c is made of −0.315 from spin–orbit coupling in second variation with smearing, −0.064 from removing the smearing and +0.011 from the dipolar fields between the atoms (without a sample's shape). Half the change in each element's spin–orbit energy is Cu +0.038, Mn −0.004, Ti −0.021, Se −0.295. That splits what two elements cause together equally between them, and would add up to the first part if second order were exact.", "Orbital moments are means over a site's atoms, projected on orthogonalised (Löwdin) atomic orbitals, in second variation, and positive where parallel to the atom's spin.", "The anisotropy field 2|K|/M would be 2.55 T, but no field, magnetic hardness or energy product is given as a value where μ₀M is under 0.2 T.", "The dipolar part is summed over the spin density of the run without spin–orbit coupling. It leaves out each atom's field on itself, taking an atom to be all the points that lie nearest to it. With touching spheres as the atoms, it would be +0.009 meV per magnetic atom, in place of +0.011.", "In its projected form, r²SCAN sees the spin density only along the direction that is being tested, so a tilt of the spins away from that direction has no exchange field.", "The finest k-mesh has 1,000 points. The directions' energies are summed on it by tetrahedra, which have no smearing but converge more slowly with the k-mesh. The density, the spin and orbital moments and the elements' shares have a Gaussian smearing of 0.1 eV. The PAW data and the cutoff, of 528 eV, are the defaults of the DFT code."]}, "run_times": {"this_property": ["r²SCAN single point (14 atoms, 5×5×5 k-mesh, spin-polarised): 28 s on 4 vCPUs (Intel Xeon).", "NumPy and SciPy, dipolar sum over the spin density: 9 s on 4 vCPUs (Intel Xeon).", "r²SCAN single point with force-theorem magnetic anisotropy, continued from the converged state (14 atoms, 5×5×5 k-mesh, 10×10×10 k-mesh for the non-self-consistent bands, spin-polarised): 3.6 min on 4 vCPUs (Intel Xeon).", "Together these used 17 vCPU-minutes."]}}